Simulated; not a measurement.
{"formula": "Ag3TiSe4", "space_group": "P-43m", "property": "plasma frequency and Fermi velocity", "method": {"name": "r²SCAN+rVV10", "program": "The DFT code and BoltzTraP2 26.3.1", "known_error": "In our tests on 28 metals, its plasma frequencies missed the measured ones by 13% in the median and were mostly too high, most of all in the magnets Fe and FeSn, at 1.7 and 2.6 times the measured."}, "notes": ["BoltzTraP2 interpolated the bands from 56 irreducible k-points. The sums over the Fermi surface are at 300 K, without spin–orbit coupling. The plasma frequency is Drude's, unscreened. All electrons are taken to have one mean free path λ, which isn't calculated. Correlations that make electrons heavier are left out."], "structure": {"cell": {"a": 6.148}, "sites": [["Ag", "3c", 0, 0.5, 0.5], ["Ti", "1b", 0.5, 0.5, 0.5], ["Se", "4e", 0.2712, 0.2712, 0.2712]], "relaxed_in": "r²SCAN+rVV10", "starting_structure": "a calculated one, made by putting other elements into a structure from the Materials Project or the Crystallography Open Database and relaxing it with the learned potential PET-OMat"}, "values": {"plasma_frequency_eV": 2.04, "rms_fermi_velocity_1e5_m_per_s": 2.81, "resistivity_times_mean_free_path_1e-16_ohm_m2": 34.1}, "ground_state": {"method": "r²SCAN+rVV10", "program": "dft", "energy_above_hull_meV_per_atom": 106, "magnetic_order": "none"}, "notes_on_the_results": {"notes": ["On their own k-mesh, these sums have 0.59 states per eV and atom at the Fermi level."]}, "run_times": {"this_property": ["r²SCAN+rVV10 single point with band energies, 2 runs (8 atoms, 256 k-points): 13 s (bands at 28 k-points) and 14 s (bands at 56 k-points) on 4 vCPUs (AMD EPYC).", "r²SCAN+rVV10 single point with band energies (8 atoms, 256 k-points, bands at 320 k-points): 21 s on 16 vCPUs (AMD EPYC).", "BoltzTraP2, band interpolation and Boltzmann transport, 2 runs (8 atoms, 3 bands): 2 s (56 irreducible k-points) and 3 s (28 irreducible k-points) on 4 vCPUs (AMD EPYC).", "Together these used 7.7 vCPU-minutes."]}}